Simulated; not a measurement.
{"formula": "Na3MoH8", "space_group": "I-42m", "property": "orbital make-up of the electronic states", "method": {"name": "r²SCAN, with Löwdin's projections of the states", "program": "our DFT code", "known_error": "In our tests on 61 crystals, our DFT code and VASP agreed within 0.05 eV on a centre and 1 point on a share nine times in ten, but another choice of orbitals often changes a share by 10 to 60% of itself, and typically moves a centre by 0.1 eV, or by 0.3 for an early metal's d and 0.7 for a metal's p."}, "notes": ["Our DFT code projects the states on free atoms' orbitals, made orthogonal by Löwdin's method, and our own script averages over energy, so counts and shares are approximate.", "A shell's centre is the mean energy of the middle 80% of its filled states, over all its element's atoms, and its marks are the means around their 10% and 90% points. Its count includes its share of the bonds, so a formally empty shell has one too.", "Energies are from the valence-band top, and states are counted down to −12 eV, or −17 for Mo 4d. A shell may have gaps between its marks, so its centre is a mean and needn't be a level. Weight in a distant band can pull a mark far out, and the centre too.", "The shares of the highest filled and the lowest empty state are means over any states that are degenerate with them. Those within 0.3 eV can differ, since a flatter band nearby can outweigh that state.", "The rest of the states lies in shells that aren't named, such as most elements' outer s, or in no orbital, as between the atoms. Most metals' empty p shells aren't projected on, so their neighbours' counts and shares take in part of that weight.", "The remaining notes are on the crystal's structure and ground state.", "r²SCAN can choose the wrong magnetic order, or give one to a crystal that really has none."], "caution": "The crystal's structure or ground state is in some doubt; see the notes after the results.", "values": {"filled_shells": {"Mo 4d": {"electrons_per_atom": 5.3, "centre_eV": -2.18, "lower_mark_eV": -3.5, "upper_mark_eV": -0.1}, "H 1s": {"electrons_per_atom": 1.3, "centre_eV": -2.66, "lower_mark_eV": -4.9, "upper_mark_eV": -1.6}}, "shares_within_0.3_eV_of_the_valence_band_top_percent": {"Mo 4d": 96, "H 1s": 2, "the rest": 2}, "shares_within_0.3_eV_of_the_conduction_band_bottom_percent": {"Mo 4d": 91, "H 1s": 1, "the rest": 7}, "shares_of_the_highest_filled_state_percent": {"Mo 4d": 97, "H 1s": 2, "the rest": 1}, "shares_of_the_lowest_empty_state_percent": {"Mo 4d": 88, "the rest": 12}}, "structure": {"cell": {"a": 5.554, "c": 8.073}, "sites": [["Na", "2a", 0, 0, 0], ["Na", "4d", 0, 0.5, 0.25], ["Mo", "2b", 0, 0, 0.5], ["H", "8i", 0.122, 0.122, 0.3201], ["H", "8i", 0.2197, 0.2197, 0.5589]], "relaxed_in": "r²SCAN", "starting_structure": "a calculated one from the Alexandria database"}, "ground_state": {"method": "r²SCAN", "program": "our DFT code", "energy_above_hull_meV_per_atom": 0, "magnetic_order": "antiferromagnetic"}, "notes_on_the_results": {"notes": ["The remaining notes are on the crystal's structure and ground state.", "Without a U, the gap in r²SCAN of a compound with moments on an open d shell can be several times too narrow."]}, "run_times": {"this_property": ["Our DFT code, r²SCAN single point with density of states (24 atoms, 100 k-points, 700-point k-mesh for the density of states, spin-polarised): 66 s on 16 vCPUs (AMD EPYC)."]}}